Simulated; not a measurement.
{"formula": "CrPd14As", "space_group": "Amm2", "property": "magnetocrystalline anisotropy and orbital moments", "method": {"name": "r²SCAN with spin–orbit coupling, in the projected form, by second variation, summed by tetrahedra", "program": "dft", "known_error": "On 20 ferromagnetic metals in our tests, given their measured structures and orders, it had the measured easy direction for 16 and the anisotropy constant within a factor of two for 10, but another order can reverse its sign. r²SCAN has no unique form for spins that can tilt. On 60 random magnets with small cells, in the DFT code but with smearing, older PAW data and coarser k-meshes, the spin–orbit part in its multicollinear form, which we trust less, differed from the projected form's by a median of 21%, and had the other sign for 6. In the projected form, second variation came within 10% of self-consistent runs for 56 of the 58 of those that had both."}, "notes": ["The anisotropy is for 0 K, and includes the dipolar energy. We haven't tested the orbital moments against measurements.", "An element's sites are numbered as they come in the structure.", "The remaining notes are on the crystal's structure and ground state.", "r²SCAN puts the magnetic metals Cr, Fe and Co too low in energy beside many of their compounds, so one that has been made can seem unstable, most of all where that element is among its competing phases.", "r²SCAN can give a metal moments that are too large, or that the real one lacks, and can choose the wrong order."], "structure": {"cell": {"a": 8.986, "b": 5.659, "c": 9.4}, "sites": [["Cr", "2a", 0, 0, 0], ["Pd", "2b", 0.5, 0, 0.1226], ["Pd", "2b", 0.5, 0, 0.6275], ["Pd", "4c", 0.2515, 0, 0.8093], ["Pd", "4c", 0.2551, 0, 0.3023], ["Pd", "4d", 0, 0.2482, 0.2543], ["Pd", "4e", 0.5, 0.2482, 0.3773], ["Pd", "8f", 0.2362, 0.2452, 0.5546], ["As", "2a", 0, 0, 0.4879]], "relaxed_in": "r²SCAN", "starting_structure": "a calculated one from the Alexandria database"}, "values": {"anisotropy_constant_MJ_per_m3": 0.3, "anisotropy_energy_meV_per_magnetic_atom": 0.45, "easy_axis": "b", "hard_axis": "a", "direction_is_clear_of_the_k_point_error": true, "spin_magnetisation_T": 0.11, "orbital_moments_μB": {"spins along b": {"Cr": 0.049, "Pd1": 0.013, "Pd2": 0.034, "Pd3": 0.027, "Pd4": 0.012, "Pd6": 0.022, "Pd7": 0.013, "As": 0.002}, "spins along c": {"Cr": 0.022, "Pd1": 0.014, "Pd2": 0.035, "Pd3": 0.022, "Pd4": 0.01, "Pd6": 0.022, "Pd7": 0.015, "As": 0.002}}}, "ground_state": {"method": "r²SCAN", "program": "dft", "energy_above_hull_meV_per_atom": 63, "magnetic_order": "ferromagnetic"}, "notes_on_the_results": {"notes": ["Spin–orbit coupling is added to the collinear state by second variation. In r²SCAN the spin moments within atomic spheres are Cr 3.27, Pd1 −0.10, Pd2 −0.26, Pd3 −0.11, Pd4 −0.08, Pd6 −0.16, Pd7 −0.05, As −0.04 μB.", "The easiest direction is b. Spins along c cost 0.45 meV per magnetic atom more, and along a, the hardest, 0.74. The barrier between the first two is K = 0.300 MJ/m³, to within about 0.093 from the k-points and how they are summed.", "In meV per magnetic atom, the energy along c less that along b is made of +0.174 from spin–orbit coupling in second variation with smearing, +0.276 from removing the smearing and −0.002 from the dipolar fields between the atoms (without a sample's shape). Half the change in each element's spin–orbit energy is Cr −0.233, Pd +0.394, As −0.002. That splits what two elements cause together equally between them, and would add up to the first part if second order were exact. The shares leave out what removing the smearing adds, so they are at best a rough guide to which element causes the anisotropy.", "Orbital moments are means over a site's atoms, projected on orthogonalised (Löwdin) atomic orbitals, in second variation, and positive where parallel to the atom's spin.", "The anisotropy field 2|K|/M would be 6.6 T and the hardness 5.37, but no field, magnetic hardness or energy product is given as a value where μ₀M is under 0.2 T.", "The dipolar part is summed over the spin density of the run without spin–orbit coupling. It leaves out each atom's field on itself, taking an atom to be all the points that lie nearest to it.", "In its projected form, r²SCAN sees the spin density only along the direction that is being tested, so a tilt of the spins away from that direction has no exchange field.", "The finest k-mesh has 4,860 points. The directions' energies are summed on it by tetrahedra, which have no smearing but converge more slowly with the k-mesh. The density, the spin and orbital moments and the elements' shares have a Gaussian smearing of 0.1 eV. The PAW data and the cutoff, of 528 eV, are the defaults of the DFT code."]}, "run_times": {"this_property": ["r²SCAN single point (16 atoms, 180 k-points, spin-polarised): 50 s on 8 vCPUs (Intel Xeon).", "NumPy and SciPy, dipolar sum over the spin density: 5 s on 8 vCPUs (Intel Xeon).", "r²SCAN single point with force-theorem magnetic anisotropy, continued from the converged state, 2 runs (16 atoms, 180 k-points, spin-polarised): 11 min (1,440-point k-mesh for the non-self-consistent bands) and 35 min (4,860-point k-mesh for the non-self-consistent bands) on 8 vCPUs (Intel Xeon).", "Together these used 6.2 vCPU-hours."]}}